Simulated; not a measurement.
{"formula": "Sc5Nb2C5", "space_group": "C2/m", "property": "plasma frequency and Fermi velocity", "method": {"name": "r²SCAN", "program": "The DFT code and BoltzTraP2 26.3.1", "known_error": "In our tests on 28 metals, its plasma frequencies missed the measured ones by 13% in the median and were mostly too high, most of all in the magnets Fe and FeSn, at 1.7 and 2.6 times the measured."}, "notes": ["BoltzTraP2 interpolated the bands from 1496 irreducible k-points. The sums over the Fermi surface are at 300 K, without spin–orbit coupling. The plasma frequency is Drude's, unscreened. All electrons are taken to have one mean free path λ, which isn't calculated. Correlations that make electrons heavier are left out.", "These are the figures of the magnetic order that is given, and can change much with that order."], "values": {"plasma_frequency_eV": 2.49, "rms_fermi_velocity_1e5_m_per_s": 2.89, "resistivity_times_mean_free_path_1e-16_ohm_m2": 23.5, "lowest_plasma_frequency_eV": 1.88, "highest_plasma_frequency_eV": 3.17, "resistivity_times_mean_free_path_along_best_axis_1e-16_ohm_m2": 15.0, "resistivity_times_mean_free_path_along_worst_axis_1e-16_ohm_m2": 41.7}, "structure": {"cell": {"a": 10.689, "b": 3.285, "c": 9.709, "beta": 107.14}, "sites": [["Sc", "2a", 0, 0, 0], ["Sc", "4i", 0.1563, 0, 0.5589], ["Sc", "4i", 0.2365, 0, 0.8625], ["Nb", "4i", 0.4709, 0, 0.711], ["C", "2d", 0, 0.5, 0.5], ["C", "4i", 0.1646, 0, 0.3022], ["C", "4i", 0.3862, 0, 0.0817]], "relaxed_in": "r²SCAN", "starting_structure": "a calculated one from the Alexandria database"}, "ground_state": {"method": "r²SCAN", "program": "dft", "energy_above_hull_meV_per_atom": 119, "magnetic_order": "antiferromagnetic"}, "notes_on_the_results": {"notes": ["The plasma frequency is 3.17 eV along b, 2.26 along a and 1.88 normal to the ab plane, with a root mean square of 2.49. On their own k-mesh, these sums have 0.39 states per eV and atom at the Fermi level.", "The resistivity times λ is 15.0 × 10⁻¹⁶ Ω m² along b, 26.8 at 3° from a and 41.7 at 3° from the normal to the ab plane, with a harmonic mean of 23.5.", "The remaining notes are on the crystal's structure and ground state.", "Each spin is spread over several atoms or lies between them. The spin density's absolute value adds up to 1.12 μB per formula unit, and the moments within atomic spheres, without their signs, to 0.37. The state that counts as parallel spins has a net moment of 0.64 μB per formula unit. DFT often gives a metal weak moments that the real one lacks, so this one's may not be real.", "Another opposed order of its spins, which wasn't relaxed, may lie as low, and would have somewhat different moments and bands."]}, "run_times": {"this_property": ["r²SCAN single point with band energies, 10 runs (24 atoms, 320 k-points, spin-polarised): from 73 s (bands at 88 k-points) to 18 min (bands at 499 k-points) on 16 vCPUs (Intel Xeon), summing to 39 min.", "BoltzTraP2, band interpolation and Boltzmann transport, 4 runs (24 atoms): from 4 s (18 bands, 88 irreducible k-points) to 15 s (20 bands, 1,496 irreducible k-points) on 4 vCPUs, summing to 32 s.", "Together these used 10 vCPU-hours."]}}